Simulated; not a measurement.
{"formula": "Ta4NbRh", "space_group": "Cmmm", "property": "orbital make-up of the electronic states", "method": {"name": "r²SCAN, with Löwdin's projections of the states", "program": "our DFT code", "known_error": "In our tests on 61 crystals, our DFT code and VASP agreed within 0.05 eV on a centre and 1 point on a share nine times in ten, but another choice of orbitals often changes a share by 10 to 60% of itself, and typically moves a centre by 0.1 eV, or by 0.3 for an early metal's d and 0.7 for a metal's p."}, "notes": ["Our DFT code projects the states on free atoms' orbitals, made orthogonal by Löwdin's method, and our own script averages over energy, so counts and shares are approximate.", "A shell's centre is the mean energy of the middle 80% of its filled states, over all its element's atoms, and its marks are the means around their 10% and 90% points. Its count includes its share of the bonds, so a formally empty shell has one too.", "Energies are from the Fermi level, and states are counted down to −12 eV, or −17 for Ta 5d and Nb 4d. A shell may have gaps between its marks, so its centre is a mean and needn't be a level. Weight in a distant band can pull a mark far out, and the centre too.", "Densities of states are of both spins, and are converged to about 5%, except beside narrow peaks and in dips. Those at the Fermi level are averaged over about 0.1 eV, so beside a steep edge they take in its tail.", "The rest of the states lies in shells that aren't named, such as most elements' outer s, or in no orbital, as between the atoms. Most metals' empty p shells aren't projected on, so their neighbours' counts and shares take in part of that weight.", "These states are calculated without spin–orbit coupling, which would split Ta 5d."], "structure": {"cell": {"a": 4.555, "b": 9.889, "c": 4.564}, "sites": [["Ta", "4i", 0, 0.3353, 0], ["Ta", "4j", 0, 0.1622, 0.5], ["Nb", "2a", 0, 0, 0], ["Rh", "2c", 0.5, 0, 0.5]], "relaxed_in": "r²SCAN", "starting_structure": "a calculated one from the Alexandria database"}, "values": {"filled_shells": {"Ta 5d": {"electrons_per_atom": 3.9, "centre_eV": -2.21, "lower_mark_eV": -4.4, "upper_mark_eV": -0.6}, "Nb 4d": {"electrons_per_atom": 4.5, "centre_eV": -1.82, "lower_mark_eV": -4.3, "upper_mark_eV": -0.4}, "Rh 4d": {"electrons_per_atom": 8.1, "centre_eV": -3.55, "lower_mark_eV": -4.7, "upper_mark_eV": -1.7}}, "states_at_the_fermi_level_per_eV_per_atom": 0.53, "mean_states_per_eV_per_atom_in_ranges_from_the_fermi_level": {"−1.5 to 0 eV": 1.08, "−0.3 to 0 eV": 0.64, "0 to 0.3 eV": 0.53, "0 to 1.5 eV": 0.77}, "shares_at_the_fermi_level_percent": {"Ta 5d": 56, "Nb 4d": 16, "Rh 4d": 9, "the rest": 19}, "states_at_the_fermi_level_per_eV_per_atom_of_its_element": {"Ta 5d": 0.45, "Nb 4d": 0.51, "Rh 4d": 0.3}}, "ground_state": {"method": "r²SCAN", "program": "our DFT code", "energy_above_hull_meV_per_atom": 9, "magnetic_order": "none"}, "notes_on_the_results": {"notes": ["Within 1.5 eV of the Fermi level the density of states, per eV and atom and averaged over about 0.1 eV, is highest (1.45) at −0.90 eV. It stays above half of that from −2.83 to −0.28 eV, which reaches beyond those 1.5 eV. Within 1.5 eV of the Fermi level it is lowest (0.52) at +0.10 eV."]}, "run_times": {"this_property": ["Our DFT code, r²SCAN single point with density of states (6 atoms, 648 k-points, 3,840-point k-mesh for the density of states): 22 s on 16 vCPUs (AMD EPYC)."]}}